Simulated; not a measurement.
{"formula": "Hf4Ni15Sn", "space_group": "P4/mmm", "property": "plasma frequency and Fermi velocity", "method": {"name": "r²SCAN", "program": "The DFT code and BoltzTraP2 26.3.1", "known_error": "In our tests on 28 metals, its plasma frequencies missed the measured ones by 13% in the median and were mostly too high, most of all in the magnets Fe and FeSn, at 1.7 and 2.6 times the measured."}, "notes": ["BoltzTraP2 interpolated the bands from 240 irreducible k-points. The sums over the Fermi surface are at 300 K, without spin–orbit coupling. The plasma frequency is Drude's, unscreened. All electrons are taken to have one mean free path λ, which isn't calculated. Correlations that make electrons heavier are left out."], "structure": {"cell": {"a": 3.692, "c": 18.447}, "sites": [["Hf", "2g", 0, 0, 0.1991], ["Hf", "2g", 0, 0, 0.3995], ["Ni", "1c", 0.5, 0.5, 0], ["Ni", "2e", 0, 0.5, 0.5], ["Ni", "2h", 0.5, 0.5, 0.1997], ["Ni", "2h", 0.5, 0.5, 0.4001], ["Ni", "4i", 0, 0.5, 0.1004], ["Ni", "4i", 0, 0.5, 0.3001], ["Sn", "1a", 0, 0, 0]], "relaxed_in": "r²SCAN", "starting_structure": "a calculated one from the Alexandria database"}, "values": {"plasma_frequency_eV": 2.15, "rms_fermi_velocity_1e5_m_per_s": 5.04, "resistivity_times_mean_free_path_1e-16_ohm_m2": 58.9, "lowest_plasma_frequency_eV": 1.59, "highest_plasma_frequency_eV": 2.39, "resistivity_times_mean_free_path_along_best_axis_1e-16_ohm_m2": 45.9, "resistivity_times_mean_free_path_along_worst_axis_1e-16_ohm_m2": 136}, "ground_state": {"method": "r²SCAN", "program": "dft", "energy_above_hull_meV_per_atom": 15, "magnetic_order": "none"}, "notes_on_the_results": {"notes": ["The plasma frequency is 2.39 eV in the ab plane and 1.59 along c, with a root mean square of 2.15. On their own k-mesh, these sums have 0.088 states per eV and atom at the Fermi level.", "The resistivity times λ is 45.9 × 10⁻¹⁶ Ω m² in the ab plane and 136 along c, with a harmonic mean of 58.9."]}, "run_times": {"this_property": ["r²SCAN single point with band energies, 5 runs (20 atoms, 256 k-points): from 21 s (bands at 45 k-points) to 1.7 min (bands at 320 k-points) on 16 vCPUs (Intel Xeon), summing to 4.6 min.", "BoltzTraP2, band interpolation and Boltzmann transport, 3 runs (20 atoms, 11 bands): from 4 s (45 irreducible k-points) to 5 s (240 irreducible k-points) on 4 vCPUs (AMD EPYC), summing to 14 s.", "Together these used 75 vCPU-minutes."]}}